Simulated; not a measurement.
{"material": "amorphous SiO₂/largely crystalline HfO₂ with an oxide layer of 50% Ba and 50% Tl", "family": "dipole layers between amorphous silica and largely crystalline hafnia", "design": {"dopant": "Tl", "codopant": "Ba", "share": 50}, "added_cations_1e14_per_cm2": {"Ba": 3.63, "Tl": 3.63}, "method": "Learned potentials made this structure. NEP89 quenched the two films, and PET-MAD relaxed them, and then, with every mass set to 25 u, melted the middle of the stack at 5000 K, held it at 3200 K for 4.5 ps, cooled it to 1400 K in 9 ps and then to 100 K, and relaxed it. r²SCAN at 500 eV (PAW, Γ point, dipole correction) then relaxed it for up to 12 steps, towards 0.12 eV/Å. Atoms tagged 0 stayed where the potentials put them, and those tagged 2 moved as one body. The undoped stacks' and crystalline oxides' values were calculated beforehand in the DFT code, with the same PAW files. A threshold shift is the vacuum step of a blank, which is the same stack with a layer of HfO₂, less this stack's.", "check_against_measurements": "This method missed its check: for six elements, differences between mean shifts were 0.32 V off, where 0.25 was allowed and predicting no change gives 0.44. That supports a large change's direction, and not its size. The other quantities are unchecked. No measured shift was compared for Ba. No measured shift was compared for Tl.", "limits": "There is no silicon channel, gate metal or fixed charge, and the layer was put at the interface by hand. The potentials have no explicit long-range electrostatics. PET-MAD's energies favour large dipoles more than r²SCAN's do, so it probably exaggerates differences between layers. The slab's free faces can set its gap. The melt's height is fixed by an assumed volume for each oxide, which the added thickness mostly repeats.", "note": "This is one small glass. Its step scatters from glass to glass by 0.6 to 1.2 V, depending on the layer, so only the mean of many is a prediction. A state's shares are as the DFT code divides it among the atoms, and another division would give other shares.", "zero_of_the_shifts": "The blank only adds HfO₂ to HfO₂, which should shift nothing, yet its vacuum step lies 0.26 ± 0.05 V from that of the stack with no layer, for an unknown cause. So the zero of these shifts is unsure by about that much, and those from the blank were mostly more negative than the measured ones.", "threshold_shift_of_all_cells_V": {"mean": -1.198, "standard_error": 0.087, "cells": 123, "mean_from_the_stack_with_no_layer": -0.944}, "r2SCAN": {"vacuum_step_hafnia_less_silica_eV": 0.23, "slab_gap_eV": 3.825, "highest_filled_state_shares": {"O": 0.64, "Si": 0.01, "Hf": 0.03, "Tl": 0.31, "Ba": 0.02}, "lowest_empty_state_shares": {"O": 0.43, "Si": 0.02, "Hf": 0.12, "Tl": 0.24, "Ba": 0.18}, "threshold_shift_V": -2.136, "largest_force_left_eV_per_angstrom": 0.115, "dopants": {"Ba": {"effective_coordination_number": 4.4, "oxygen_bond_angstrom": 2.612, "share_of_its_oxygens_on_Si": 0.4, "share_of_its_oxygens_on_Hf": 0.6}, "Tl": {"effective_coordination_number": 5.0, "oxygen_bond_angstrom": 2.717, "share_of_its_oxygens_on_Si": 0.75, "share_of_its_oxygens_on_Hf": 0.25}}, "Si_O_Si_bridges": 45, "oxygens_on_one_Si": 6, "O_O_bonds": 0}, "structure_from_the_learned_potentials": {"cell_angstrom": [10.5, 10.5, 30.0], "elements": "O O O O O Si O Si O O O O Si O Si O Si O Si O O O O Si O Si Si Si O Si O O O Si O Si Si O Si Si O O Si O O Si O Si O O O O O O O Si Si O O O O Si O O O O O O Si O O Si O Hf O O O O Hf Hf O O Hf O O Hf O O Hf O Hf O O O O O Hf O Hf O O O O O O O Hf O O O Hf Hf Hf O O Hf O Hf Hf O O O Hf Hf Hf O O O O O O Hf Hf Hf O O Hf O O O O O O Hf Tl O Tl Ba O Ba Ba O O O Tl Ba O Tl", "tags": "00010111010101100110000000010110111000000010110111001100010111111011110112222121121122112121222212112222122121122112121222111122211211121111121211111111111111", "positions_angstrom": [[1.98, 3.914, 8.168], [7.871, 2.614, 8.286], [5.545, 5.747, 6.79], [5.585, 8.645, 10.856], [4.013, 0.08, 6.21], [3.292, 3.388, 12.554], [3.065, 8.626, 10.026], [1.056, 5.467, 11.852], [9.98, 6.447, 5.408], [9.863, 8.084, 13.048], [4.756, 4.007, 8.558], [6.792, 0.169, 12.051], [0.583, 4.335, 8.898], [7.525, 9.776, 9.645], [5.03, 8.854, 12.418], [0.914, 9.46, 9.148], [7.845, 2.907, 6.671], [9.314, 10.443, 14.216], [2.365, 10.039, 9.593], [8.814, 4.104, 6.15], [8.344, 1.584, 5.836], [6.611, 7.559, 8.467], [1.002, 4.284, 5.754], [5.262, 9.753, 6.826], [1.362, 9.98, 6.634], [8.335, 0.04, 6.358], [10.143, 5.045, 6.249], [2.494, 0.359, 12.431], [5.351, 8.254, 6.203], [9.117, 6.644, 13.251], [1.197, 10.1, 13.079], [2.798, 0.661, 8.462], [10.283, 5.568, 12.825], [7.97, 0.151, 11.01], [4.019, 7.508, 12.294], [9.176, 7.733, 6.047], [5.084, 4.227, 6.988], [10.095, 8.07, 7.343], [2.203, 3.553, 6.58], [0.196, 9.522, 7.699], [6.27, 3.27, 6.42], [4.989, 9.603, 8.413], [7.42, 4.882, 11.425], [9.394, 0.018, 7.613], [8.419, 1.67, 10.607], [4.588, 4.647, 10.058], [2.123, 1.965, 6.275], [3.145, 7.276, 10.944], [3.921, 10.096, 12.724], [6.009, 5.18, 10.643], [6.756, 10.362, 6.697], [8.835, 9.25, 5.429], [1.665, 6.945, 11.544], [5.851, 8.578, 13.75], [10.26, 2.956, 9.07], [2.582, 0.539, 6.862], [6.294, 7.138, 6.92], [2.238, 0.482, 10.86], [7.734, 7.048, 6.239], [3.648, 6.0, 10.057], [8.43, 4.311, 10.279], [10.058, 9.713, 13.006], [7.975, 6.35, 12.026], [2.061, 4.452, 12.565], [4.351, 3.706, 13.673], [10.331, 5.324, 7.851], [3.939, 3.504, 11.029], [0.714, 4.988, 10.341], [8.737, 2.859, 9.606], [7.205, 3.95, 12.664], [3.7, 4.014, 6.172], [6.16, 8.904, 9.381], [8.469, 2.01, 17.181], [1.816, 7.348, 23.064], [5.313, 0.665, 24.592], [0.065, 0.978, 22.765], [5.312, 3.472, 24.53], [1.844, 4.892, 20.819], [8.816, 2.098, 23.059], [5.282, 1.026, 19.345], [7.313, 10.369, 19.23], [1.813, 0.665, 24.587], [3.528, 3.664, 20.494], [1.815, 0.902, 17.126], [5.317, 8.725, 24.538], [5.317, 7.349, 23.068], [3.608, 7.526, 18.866], [0.141, 2.356, 18.933], [3.566, 10.014, 24.163], [5.295, 10.026, 20.731], [0.067, 10.016, 24.161], [0.482, 7.643, 18.778], [3.565, 0.98, 22.772], [8.816, 5.913, 24.589], [5.311, 5.912, 24.591], [7.07, 8.757, 22.586], [1.76, 1.045, 19.126], [0.065, 6.232, 22.769], [8.825, 1.298, 19.065], [5.271, 7.505, 20.916], [1.814, 5.912, 24.585], [3.565, 6.232, 22.769], [1.812, 3.472, 24.524], [7.065, 6.233, 22.776], [10.197, 10.35, 19.25], [3.559, 3.502, 22.574], [0.063, 4.761, 24.154], [5.185, 2.304, 20.962], [0.065, 8.752, 22.583], [5.337, 4.872, 20.739], [0.104, 3.795, 20.36], [3.561, 4.762, 24.156], [5.314, 2.098, 23.062], [8.849, 2.31, 20.891], [6.563, 4.758, 18.412], [7.067, 10.015, 24.168], [1.864, 10.046, 20.542], [1.814, 2.097, 23.056], [6.96, 8.756, 20.375], [1.819, 8.723, 24.533], [8.814, 3.474, 24.528], [0.06, 3.503, 22.571], [6.733, 3.013, 17.211], [5.238, 6.219, 19.237], [0.19, 8.777, 20.378], [6.952, 2.356, 19.222], [7.063, 3.506, 22.576], [7.066, 0.983, 22.778], [8.817, 8.724, 24.541], [6.732, 7.532, 18.792], [3.704, 10.259, 18.804], [7.064, 4.763, 24.16], [7.114, 3.852, 20.52], [3.584, 8.929, 20.408], [8.818, 8.01, 20.825], [8.82, 0.666, 24.589], [1.902, 6.238, 19.299], [1.805, 2.353, 20.904], [6.603, 3.868, 15.535], [8.8, 4.842, 20.277], [3.509, 2.277, 19.017], [3.574, 8.756, 22.582], [1.887, 7.546, 20.942], [8.817, 7.351, 23.069], [9.427, 7.5, 10.018], [9.414, 10.034, 11.524], [10.416, 1.894, 15.523], [5.847, 5.79, 14.13], [2.667, 1.894, 12.921], [8.894, 6.256, 17.91], [6.335, 1.944, 13.738], [5.427, 1.479, 17.203], [3.554, 5.0, 18.822], [8.447, 6.562, 14.687], [2.971, 3.365, 16.717], [3.677, 10.043, 16.356], [0.514, 4.957, 18.649], [7.688, 9.024, 15.405]]}, "structure_after_r2SCAN": {"cell_angstrom": [10.5, 10.5, 30.0], "elements": "O O O O O Si O Si O O O O Si O Si O Si O Si O O O O Si O Si Si Si O Si O O O Si O Si Si O Si Si O O Si O O Si O Si O O O O O O O Si Si O O O O Si O O O O O O Si O O Si O Hf O O O O Hf Hf O O Hf O O Hf O O Hf O Hf O O O O O Hf O Hf O O O O O O O Hf O O O Hf Hf Hf O O Hf O Hf Hf O O O Hf Hf Hf O O O O O O Hf Hf Hf O O Hf O O O O O O Hf Tl O Tl Ba O Ba Ba O O O Tl Ba O Tl", "tags": "00010111010101100110000000010110111000000010110111001100010111111011110112222121121122112121222212112222122121122112121222111122211211121111121211111111111111", "positions_angstrom": [[1.98, 3.914, 8.168], [7.871, 2.614, 8.286], [5.545, 5.747, 6.79], [5.607, 8.59, 10.854], [4.013, 0.08, 6.21], [3.298, 3.409, 12.538], [3.057, 8.633, 10.039], [1.048, 5.447, 11.843], [9.98, 6.447, 5.408], [9.896, 8.039, 12.982], [4.756, 4.007, 8.558], [6.876, 0.06, 12.058], [0.583, 4.335, 8.898], [7.536, 9.759, 9.633], [5.047, 8.793, 12.422], [0.914, 9.46, 9.148], [7.845, 2.907, 6.671], [9.406, 10.377, 14.192], [2.362, 10.045, 9.597], [8.814, 4.104, 6.15], [8.344, 1.584, 5.836], [6.611, 7.559, 8.467], [1.002, 4.284, 5.754], [5.262, 9.753, 6.826], [1.362, 9.98, 6.634], [8.335, 0.04, 6.358], [10.143, 5.045, 6.249], [2.54, 0.35, 12.408], [5.351, 8.254, 6.203], [9.128, 6.617, 13.23], [1.255, 10.052, 13.028], [2.798, 0.661, 8.462], [10.264, 5.522, 12.794], [8.025, 0.114, 10.995], [4.014, 7.479, 12.289], [9.176, 7.733, 6.047], [5.084, 4.227, 6.988], [10.095, 8.07, 7.343], [2.203, 3.553, 6.58], [0.196, 9.522, 7.699], [6.27, 3.27, 6.42], [4.989, 9.603, 8.413], [7.39, 4.881, 11.416], [9.394, 0.018, 7.613], [8.421, 1.647, 10.594], [4.585, 4.666, 10.046], [2.123, 1.965, 6.275], [3.137, 7.268, 10.942], [3.964, 10.074, 12.659], [6.008, 5.209, 10.6], [6.756, 10.362, 6.697], [8.835, 9.25, 5.429], [1.669, 6.923, 11.558], [5.797, 8.553, 13.804], [10.26, 2.956, 9.07], [2.582, 0.539, 6.862], [6.294, 7.138, 6.92], [2.25, 0.511, 10.846], [7.734, 7.048, 6.239], [3.638, 6.013, 10.027], [8.419, 4.3, 10.287], [10.116, 9.666, 12.965], [7.96, 6.339, 12.029], [2.008, 4.388, 12.542], [4.347, 3.809, 13.636], [10.331, 5.324, 7.851], [3.937, 3.52, 11.011], [0.714, 5.003, 10.324], [8.735, 2.856, 9.612], [7.141, 3.932, 12.631], [3.7, 4.014, 6.172], [6.163, 8.896, 9.382], [8.682, 1.48, 16.949], [2.022, 6.772, 22.828], [5.52, 0.089, 24.355], [0.272, 0.402, 22.529], [5.518, 2.896, 24.293], [2.053, 4.32, 20.591], [9.023, 1.522, 22.823], [5.504, 0.446, 19.113], [7.511, 9.802, 18.98], [2.019, 0.089, 24.35], [3.736, 3.086, 20.268], [2.012, 0.368, 16.884], [5.523, 8.149, 24.301], [5.523, 6.773, 22.832], [3.817, 6.941, 18.632], [0.343, 1.79, 18.688], [3.773, 9.437, 23.927], [5.502, 9.462, 20.495], [0.273, 9.439, 23.925], [0.712, 7.087, 18.539], [3.771, 0.403, 22.535], [9.022, 5.336, 24.353], [5.517, 5.335, 24.355], [7.276, 8.181, 22.35], [1.962, 0.478, 18.884], [0.271, 5.655, 22.533], [9.04, 0.736, 18.836], [5.489, 6.942, 20.684], [2.02, 5.335, 24.348], [3.771, 5.656, 22.533], [2.018, 2.896, 24.288], [7.271, 5.657, 22.54], [10.392, 9.776, 19.019], [3.765, 2.925, 22.338], [0.269, 4.185, 23.917], [5.403, 1.729, 20.717], [0.271, 8.176, 22.347], [5.535, 4.307, 20.547], [0.313, 3.221, 20.132], [3.768, 4.186, 23.919], [5.52, 1.521, 22.826], [9.052, 1.728, 20.653], [6.789, 4.199, 18.262], [7.273, 9.439, 23.931], [2.081, 9.47, 20.279], [2.02, 1.521, 22.819], [7.165, 8.191, 20.137], [2.025, 8.147, 24.296], [9.02, 2.897, 24.292], [0.266, 2.927, 22.334], [6.96, 2.495, 17.016], [5.443, 5.644, 19.044], [0.402, 8.207, 20.141], [7.158, 1.784, 18.985], [7.27, 2.93, 22.34], [7.272, 0.406, 22.541], [9.023, 8.148, 24.305], [6.901, 6.984, 18.54], [3.939, 9.679, 18.548], [7.27, 4.186, 23.924], [7.314, 3.28, 20.296], [3.792, 8.357, 20.162], [9.022, 7.445, 20.56], [9.026, 0.09, 24.352], [2.107, 5.66, 19.073], [2.01, 1.776, 20.656], [6.773, 3.546, 15.445], [9.008, 4.265, 20.07], [3.723, 1.7, 18.779], [3.78, 8.179, 22.345], [2.092, 6.972, 20.704], [9.023, 6.775, 22.833], [9.408, 7.502, 10.03], [9.482, 10.011, 11.479], [10.693, 1.69, 15.484], [5.999, 5.666, 14.301], [2.773, 1.873, 12.912], [9.114, 5.728, 17.721], [6.156, 1.869, 13.598], [5.635, 0.987, 16.899], [3.774, 4.417, 18.602], [8.519, 6.502, 14.683], [3.27, 2.805, 16.54], [3.892, 9.531, 16.076], [0.712, 4.388, 18.431], [7.819, 9.09, 15.502]]}, "run_times": ["melt and quench of 2 cells with the learned potential PET-MAD, 64 runs (158 atoms): 1,939 to 5,186 s each on 4 vCPUs (AMD EPYC, Intel Xeon).", "r²SCAN relaxation, 123 runs (158 atoms): 122 to 1,612 s each on 16 vCPUs (AMD EPYC, Intel Xeon).", "HSE06 single point, 4 runs (158 atoms): 371 to 1,193 s each on 16 vCPUs (AMD EPYC, Intel Xeon)."]}